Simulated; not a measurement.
{"formula": "PbMo3O6(PO4)2", "space_group": "P2_1/m", "property": "orbital make-up of the electronic states", "method": {"name": "r²SCAN+U (U = 2.7 eV on Mo), with Löwdin's projections of the states", "program": "our DFT code", "known_error": "In our tests on eleven compounds of Cr to Ni, VASP's U, which acts on other orbitals than our DFT code's, gave the d states 1 to 9 points more of the valence edge, in one made the lowest empty state another band's, and moved the d states' centre up by up to 0.4 eV and the anion's p down by up to 0.6 in the five where those were compared, while another choice of orbitals often changes a share by 10 to 60% of itself."}, "notes": ["Our DFT code projects the states on free atoms' orbitals, made orthogonal by Löwdin's method, and our own script averages over energy, so counts and shares are approximate.", "A shell's centre is the mean energy of the middle 80% of its filled states, over all its element's atoms, and its marks are the means around their 10% and 90% points. Its count includes its share of the bonds, so a formally empty shell has one too.", "What a shell has below the lowest energy that is counted, as in the 2s bands of N, O and F, is left out, so its count can be short.", "Energies are from the valence-band top, and states are counted down to −12 eV, or −17 for Pb 6s. A shell may have gaps between its marks, so its centre is a mean and needn't be a level. Weight in a distant band can pull a mark far out, and the centre too.", "The U lowers the filled states of the shell that it acts on and raises the empty ones, so these figures depend on its size.", "The shares of the highest filled and the lowest empty state are means over any states that are degenerate with them. Those within 0.3 eV can differ, since a flatter band nearby can outweigh that state.", "The rest of the states lies in shells that aren't named, such as most elements' outer s, or in no orbital, as between the atoms. Most metals' empty p shells aren't projected on, so their neighbours' counts and shares take in part of that weight.", "These states are calculated without spin–orbit coupling, which would split Pb 6p.", "The remaining notes are on the crystal's structure and ground state.", "The gap in r²SCAN+U may be too narrow, but a U on Mo or W can also open a gap in a crystal that is really a metal.", "r²SCAN+U can choose the wrong magnetic order, or give one to a crystal that really has none.", "A U can give moments to a compound with one d electron that really has none, as it does the metal SrVO₃, and VO₂, whose ions really pair."], "caution": "The crystal's structure or ground state is in some doubt; see the notes after the results.", "structure": {"cell": {"a": 8.408, "b": 6.447, "c": 10.673, "beta": 112.71}, "sites": [["Pb", "2e", -0.0002, 0.25, 0.2376], ["Mo", "2e", 0.3367, 0.25, 0.8765], ["Mo", "2e", 0.7452, 0.25, 0.512], ["Mo", "2e", 0.7596, 0.25, 0.8324], ["P", "2e", 0.3453, 0.25, 0.5629], ["P", "2e", 0.3781, 0.25, 0.1993], ["O", "2e", 0.2746, 0.25, 0.6749], ["O", "2e", 0.4384, 0.25, 0.0808], ["O", "2e", 0.533, 0.25, 0.3329], ["O", "2e", 0.5426, 0.25, 0.6193], ["O", "2e", 0.5583, 0.25, 0.8856], ["O", "2e", 0.8693, 0.25, 0.7033], ["O", "2e", 0.8943, 0.25, 0.4427], ["O", "2e", 0.9266, 0.25, 0.9853], ["O", "4f", 0.219, 0.0255, 0.8644], ["O", "4f", 0.2595, 0.0635, 0.1904], ["O", "4f", 0.2717, 0.062, 0.4695]], "relaxed_in": "r²SCAN+U (U = 2.7 eV on Mo)", "starting_structure": "a calculated one from the Materials Project"}, "values": {"filled_shells": {"Pb 6s": {"electrons_per_atom": 1.9, "centre_eV": -6.09, "lower_mark_eV": -8.1, "upper_mark_eV": -2.0}, "Pb 6p": {"electrons_per_atom": 0.7, "centre_eV": -4.82, "lower_mark_eV": -6.5, "upper_mark_eV": -2.4}, "Mo 4d": {"electrons_per_atom": 3.5, "centre_eV": -5.02, "lower_mark_eV": -7.6, "upper_mark_eV": -1.5}, "P 3p": {"electrons_per_atom": 1.0, "centre_eV": -6.71, "lower_mark_eV": -8.0, "upper_mark_eV": -3.7}, "O 2p": {"electrons_per_atom": 4.9, "centre_eV": -4.1, "lower_mark_eV": -7.5, "upper_mark_eV": -2.0}}, "shares_within_0.3_eV_of_the_valence_band_top_percent": {"Mo 4d": 51, "O 2p": 44, "Pb 6p": 1, "P 3p": 1, "the rest": 3}, "shares_within_0.3_eV_of_the_conduction_band_bottom_percent": {"Mo 4d": 64, "O 2p": 28, "Pb 6p": 2, "P 3p": 1, "the rest": 4}, "shares_of_the_highest_filled_state_percent": {"Mo 4d": 49, "O 2p": 47, "P 3p": 1, "Pb 6p": 1, "the rest": 2}, "shares_of_the_lowest_empty_state_percent": {"Mo 4d": 64, "O 2p": 28, "Pb 6p": 2, "P 3p": 1, "the rest": 5}}, "ground_state": {"method": "r²SCAN+U", "program": "our DFT code", "energy_above_hull_meV_per_atom": 5, "magnetic_order": "ferrimagnetic"}, "notes_on_the_results": {"notes": ["The remaining notes are on the crystal's structure and ground state.", "Its opposed Mo moments are equal, as in an antiferromagnet, and it counts as ferrimagnetic only because no symmetry relates their sites.", "The electrons with a U may settle in several states, and this is the lowest that a search found in this cell.", "A U works against bonds between atoms of Mo or W, and favours moments in their place. In this crystal, atoms of Mo or W have moments, and their polyhedra share edges or faces. Not all such neighbours really bond. But if these do, their moments, their couplings and the gap may be false, and a form with shorter bonds may be more stable. An oxide may also seem much more stable than it is: of 36 with such moments, the U lowered the energy above the hull in 28, and by over 100 meV per atom in 11."]}, "run_times": {"this_property": ["Our DFT code, r²SCAN+U single point with density of states (40 atoms, 48 k-points, 378-point k-mesh for the density of states, spin-polarised): 12 min on 16 vCPUs (Intel Xeon)."]}}